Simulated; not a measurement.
{"material": "amorphous SiO₂/largely crystalline HfO₂ with an oxide layer of 75% Yb and 25% Mg", "family": "dipole layers between amorphous silica and largely crystalline hafnia", "design": {"dopant": "Mg", "codopant": "Yb", "share": 75}, "added_cations_1e14_per_cm2": {"Mg": 1.81, "Yb": 5.44}, "method": "Learned potentials made this structure. NEP89 quenched the two films, and PET-MAD relaxed them, and then, with every mass set to 25 u, melted the middle of the stack at 5000 K, held it at 3200 K for 4.5 ps, cooled it to 1400 K in 9 ps and then to 100 K, and relaxed it. r²SCAN in VASP at 420 eV (PAW, Γ point, dipole correction) then relaxed it for up to 12 steps, towards 0.12 eV/Å. Atoms tagged 0 stayed where the potentials put them, and those tagged 2 moved as one body. A threshold shift is the vacuum step of a blank, which is the same stack with a layer of HfO₂, less this stack's. The learned potential is poor for open 4f shells, so it melted Lu in place of Yb, and only the DFT relaxation tells the two apart. There Yb is trivalent, with its 4f electrons held in the core, so their levels are left out of the gap. Our DFT code has no PAW file of Eu, Gd or Yb with 4f in the core, so VASP calculated these cells. The undoped ones are our DFT code's.", "check_against_measurements": "This method missed its check: for six elements, differences between mean shifts were 0.32 V off, where 0.25 was allowed and predicting no change gives 0.44. That supports a large change's direction, and not its size. The other quantities are unchecked. No measured shift was compared for Yb.", "limits": "There is no silicon channel, gate metal or fixed charge, and the layer was put at the interface by hand. The potentials have no explicit long-range electrostatics. PET-MAD's energies favour large dipoles more than r²SCAN's do, so it probably exaggerates differences between layers. The slab's free faces can set its gap. The melt's height is fixed by an assumed volume for each oxide, which the added thickness mostly repeats.", "note": "This is one small glass. Its step scatters from glass to glass by 0.6 to 1.2 V, depending on the layer, so only the mean of many is a prediction. A state's shares are of its weight inside VASP's PAW spheres, and another division would give other shares.", "zero_of_the_shifts": "The blank only adds HfO₂ to HfO₂, which should shift nothing, yet its vacuum step lies 0.26 ± 0.05 V from that of the stack with no layer, for an unknown cause. So the zero of these shifts is unsure by about that much, and those from the blank were mostly more negative than the measured ones.", "threshold_shift_of_all_cells_V": {"mean": -0.277, "standard_error": 0.067, "cells": 126, "mean_from_the_stack_with_no_layer": -0.003}, "r2SCAN": {"vacuum_step_hafnia_less_silica_eV": -1.833, "slab_gap_eV": 3.046, "highest_filled_state_shares": {"Si": 0.0, "O": 0.94, "Hf": 0.0, "Mg": 0.0, "Yb": 0.05}, "lowest_empty_state_shares": {"Si": 0.0, "O": 0.16, "Hf": 0.84, "Mg": 0.0, "Yb": 0.0}, "threshold_shift_V": 0.293, "largest_force_left_eV_per_angstrom": 0.157, "dopants": {"Mg": {"effective_coordination_number": 4.53, "oxygen_bond_angstrom": 2.06, "share_of_its_oxygens_on_Si": 0.33, "share_of_its_oxygens_on_Hf": 0.56}, "Yb": {"effective_coordination_number": 4.61, "oxygen_bond_angstrom": 2.178, "share_of_its_oxygens_on_Si": 0.54, "share_of_its_oxygens_on_Hf": 0.5}}, "Si_O_Si_bridges": 41, "oxygens_on_one_Si": 14, "O_O_bonds": 0}, "structure_from_the_learned_potentials": {"cell_angstrom": [10.5, 10.5, 29.0], "elements": "Si O Si O O O O Si Si Si O Si Si O O O O O Si O O O Si Si O O Si O O Si Si O Si O O O O O Si O O Si O O O O O Si Si O O O O Si Si O O O O O O Si Si O O O O Si O Si O O O Hf Hf O Hf Hf O Hf Hf O O O O O O O O O Hf Hf Hf O O O O O O O Hf Hf Hf Hf O O O O Hf O O O Hf O O Hf O O O O O Hf O O O O O Hf O O O O Hf O Hf Hf Hf Hf O O O O O Hf Mg O Yb O Yb O O O O Yb O Yb O Mg O Yb O O Yb", "tags": "1111100100001101100111010101011000010011100001010010110000011100101110112221112112112111112221111212111212121111121222121121221211121111121112211111111111111111111", "positions_angstrom": [[6.391, 6.838, 9.694], [9.611, 9.591, 12.479], [1.473, 4.426, 10.673], [3.392, 1.134, 12.31], [7.126, 0.326, 9.799], [4.228, 0.771, 6.047], [3.615, 0.023, 8.402], [10.472, 6.939, 10.167], [8.544, 1.323, 6.163], [1.654, 8.799, 6.667], [7.317, 7.693, 6.144], [6.32, 3.353, 6.199], [5.996, 2.986, 17.353], [6.872, 2.836, 10.376], [10.498, 6.438, 8.588], [6.8, 6.163, 11.114], [9.003, 7.496, 10.386], [3.289, 8.769, 6.498], [4.272, 9.977, 7.017], [6.6, 8.421, 9.9], [0.72, 1.065, 12.301], [8.332, 6.328, 13.23], [1.027, 1.058, 5.878], [5.697, 2.946, 9.272], [3.034, 5.487, 8.064], [4.452, 2.09, 9.89], [7.544, 6.204, 6.787], [1.03, 7.847, 10.963], [8.376, 9.32, 8.027], [3.645, 0.97, 10.701], [7.396, 2.551, 11.916], [3.107, 3.1, 7.173], [0.102, 6.146, 7.008], [7.594, 2.522, 5.614], [7.888, 10.376, 5.747], [8.745, 1.657, 11.911], [9.104, 5.886, 6.48], [1.35, 9.315, 8.209], [2.014, 1.156, 13.272], [9.744, 0.218, 10.033], [0.158, 5.423, 10.884], [2.081, 4.222, 7.708], [1.308, 1.248, 7.484], [0.946, 4.78, 6.701], [2.177, 1.953, 5.1], [1.3, 3.585, 12.004], [8.712, 1.345, 7.807], [6.196, 9.782, 10.642], [7.343, 9.203, 6.747], [6.665, 4.953, 6.206], [6.393, 1.912, 12.993], [1.139, 9.95, 5.62], [4.608, 10.141, 10.759], [3.913, 5.512, 9.42], [8.544, 0.18, 8.931], [5.803, 9.532, 7.139], [6.145, 2.661, 7.678], [0.892, 7.412, 6.359], [7.179, 6.339, 8.366], [7.837, 4.048, 12.41], [1.445, 3.756, 9.159], [9.844, 0.486, 11.689], [2.012, 0.276, 8.595], [4.918, 3.121, 5.362], [2.926, 5.241, 10.682], [10.025, 1.533, 5.518], [2.128, 0.799, 10.106], [7.053, 5.475, 12.622], [5.123, 4.442, 9.291], [3.613, 2.255, 5.873], [4.764, 6.864, 9.518], [6.5, 9.496, 12.204], [2.118, 9.676, 22.051], [9.124, 8.004, 23.181], [0.385, 5.568, 21.573], [0.245, 1.213, 20.818], [9.091, 2.639, 20.893], [9.573, 2.813, 16.508], [9.133, 4.578, 22.078], [2.835, 2.931, 16.16], [5.424, 8.051, 19.578], [7.375, 6.759, 23.309], [5.245, 9.986, 14.795], [7.306, 1.11, 20.726], [5.622, 1.612, 22.755], [1.347, 6.18, 13.703], [7.537, 6.372, 19.631], [5.832, 4.572, 17.607], [5.663, 7.165, 17.838], [5.791, 2.045, 18.716], [3.865, 0.276, 22.588], [7.366, 0.276, 22.6], [5.621, 8.012, 23.175], [1.999, 1.594, 19.152], [3.904, 6.377, 19.607], [2.007, 6.583, 17.745], [2.877, 4.149, 18.096], [3.876, 9.198, 23.891], [9.236, 7.36, 17.698], [9.125, 1.608, 22.771], [0.933, 4.843, 18.263], [8.968, 8.896, 16.376], [3.51, 0.305, 18.607], [3.885, 5.571, 21.571], [3.897, 3.634, 20.596], [2.124, 1.612, 22.753], [9.387, 4.54, 17.678], [2.113, 7.105, 21.374], [3.966, 5.809, 17.388], [3.983, 1.097, 20.693], [9.092, 9.782, 18.288], [1.867, 9.615, 18.051], [2.179, 2.64, 20.935], [5.635, 4.585, 22.068], [9.037, 1.748, 18.956], [0.364, 0.274, 22.598], [5.615, 7.104, 21.369], [3.874, 6.757, 23.312], [3.067, 0.982, 16.783], [0.37, 9.194, 23.9], [7.228, 9.087, 19.699], [7.345, 0.393, 18.634], [7.364, 9.197, 23.9], [0.364, 6.332, 19.67], [2.134, 4.582, 22.07], [0.375, 6.753, 23.318], [7.375, 3.669, 20.515], [7.39, 5.568, 21.571], [7.383, 7.699, 15.872], [7.417, 10.36, 16.458], [0.061, 8.898, 15.335], [5.623, 9.677, 22.039], [5.652, 8.663, 16.233], [0.47, 3.76, 20.203], [0.277, 0.426, 18.833], [9.043, 8.024, 19.567], [5.638, 2.669, 20.964], [2.12, 8.008, 23.18], [2.166, 2.333, 14.372], [3.654, 8.99, 19.732], [0.328, 9.003, 19.913], [9.127, 7.101, 21.373], [9.118, 9.672, 22.054], [1.955, 7.849, 19.375], [1.487, 10.249, 15.97], [5.379, 9.856, 18.033], [10.37, 4.709, 13.194], [3.555, 4.775, 15.684], [3.655, 6.182, 13.958], [7.448, 2.546, 16.728], [5.654, 5.534, 13.375], [5.019, 2.502, 16.151], [2.09, 10.241, 14.059], [8.176, 8.121, 12.112], [9.544, 3.409, 14.711], [6.342, 1.266, 14.969], [4.203, 7.316, 15.828], [4.468, 9.63, 13.014], [0.964, 3.546, 16.683], [1.304, 8.252, 13.07], [0.048, 0.976, 16.833], [3.409, 8.037, 13.036], [7.648, 5.891, 17.554]]}, "structure_after_r2SCAN": {"cell_angstrom": [10.5, 10.5, 29.0], "elements": "Si O Si O O O O Si Si Si O Si Si O O O O O Si O O O Si Si O O Si O O Si Si O Si O O O O O Si O O Si O O O O O Si Si O O O O Si Si O O O O O O Si Si O O O O Si O Si O O O Hf Hf O Hf Hf O Hf Hf O O O O O O O O O Hf Hf Hf O O O O O O O Hf Hf Hf Hf O O O O Hf O O O Hf O O Hf O O O O O Hf O O O O O Hf O O O O Hf O Hf Hf Hf Hf O O O O O Hf Mg O Yb O Yb O O O O Yb O Yb O Mg O Yb O O Yb", "tags": "1111100100001101100111010101011000010011100001010010110000011100101110112221112112112111112221111212111212121111121222121121221211121111121112211111111111111111111", "positions_angstrom": [[6.4, 6.868, 9.682], [9.566, 9.596, 12.459], [1.512, 4.428, 10.644], [3.434, 1.407, 12.163], [7.142, 0.344, 9.814], [4.228, 0.771, 6.047], [3.615, 0.023, 8.402], [10.49, 6.96, 10.14], [8.544, 1.323, 6.163], [1.654, 8.799, 6.667], [7.317, 7.693, 6.144], [6.32, 3.353, 6.199], [6.071, 3.046, 16.989], [7.01, 2.902, 10.197], [10.498, 6.438, 8.588], [6.819, 6.164, 11.085], [9.029, 7.496, 10.438], [3.289, 8.769, 6.498], [4.272, 9.977, 7.017], [6.614, 8.442, 9.952], [0.73, 1.013, 12.208], [8.447, 6.246, 13.144], [1.027, 1.058, 5.878], [5.745, 3.01, 9.217], [3.034, 5.487, 8.064], [4.524, 2.132, 9.794], [7.544, 6.204, 6.787], [1.08, 7.892, 10.85], [8.376, 9.32, 8.027], [3.695, 1.052, 10.606], [7.464, 2.568, 11.726], [3.107, 3.1, 7.173], [0.102, 6.146, 7.008], [7.594, 2.522, 5.614], [7.888, 10.376, 5.747], [8.771, 1.638, 11.834], [9.104, 5.886, 6.48], [1.35, 9.315, 8.209], [2.069, 1.23, 13.066], [9.777, 0.182, 9.989], [0.221, 5.448, 10.855], [2.081, 4.222, 7.708], [1.308, 1.248, 7.484], [0.946, 4.78, 6.701], [2.177, 1.953, 5.1], [1.313, 3.548, 11.941], [8.712, 1.345, 7.807], [6.208, 9.818, 10.673], [7.343, 9.203, 6.747], [6.665, 4.953, 6.206], [6.344, 1.978, 12.694], [1.139, 9.95, 5.62], [4.617, 10.199, 10.77], [3.938, 5.544, 9.4], [8.544, 0.18, 8.931], [5.803, 9.532, 7.139], [6.145, 2.661, 7.678], [0.892, 7.412, 6.359], [7.179, 6.339, 8.366], [7.959, 4.028, 12.258], [1.461, 3.751, 9.152], [9.847, 0.454, 11.63], [2.012, 0.276, 8.595], [4.918, 3.121, 5.362], [2.981, 5.227, 10.688], [10.025, 1.533, 5.518], [2.157, 0.851, 10.076], [7.154, 5.419, 12.535], [5.169, 4.504, 9.275], [3.613, 2.255, 5.873], [4.768, 6.909, 9.508], [6.519, 9.548, 12.23], [2.243, 9.686, 21.57], [9.249, 8.015, 22.701], [0.51, 5.578, 21.092], [0.336, 1.22, 20.356], [9.215, 2.652, 20.425], [9.64, 2.724, 16.253], [9.258, 4.589, 21.598], [2.924, 2.927, 15.926], [5.554, 8.067, 19.119], [7.5, 6.77, 22.828], [5.227, 10.1, 14.604], [7.458, 1.127, 20.268], [5.747, 1.622, 22.275], [1.384, 6.181, 13.537], [7.69, 6.343, 19.163], [5.881, 4.623, 17.274], [5.872, 7.198, 17.388], [5.903, 2.069, 18.327], [3.99, 0.287, 22.108], [7.491, 0.286, 22.119], [5.746, 8.023, 22.694], [2.119, 1.569, 18.746], [4.058, 6.385, 19.141], [2.12, 6.603, 17.319], [2.965, 4.184, 17.752], [4.001, 9.209, 23.411], [9.24, 7.426, 17.194], [9.25, 1.619, 22.291], [1.017, 4.873, 17.84], [9.123, 9.048, 15.953], [3.653, 0.291, 18.235], [4.01, 5.581, 21.091], [4.025, 3.632, 20.168], [2.248, 1.623, 22.273], [9.512, 4.59, 17.268], [2.238, 7.116, 20.894], [4.08, 5.833, 16.992], [4.122, 1.096, 20.235], [9.185, 9.794, 17.941], [2.002, 9.612, 17.65], [2.302, 2.661, 20.466], [5.76, 4.595, 21.588], [9.174, 1.798, 18.47], [0.488, 0.285, 22.118], [5.74, 7.115, 20.888], [3.999, 6.768, 22.831], [3.204, 0.966, 16.446], [0.495, 9.205, 23.419], [7.343, 9.066, 19.303], [7.449, 0.376, 18.233], [7.489, 9.208, 23.419], [0.459, 6.362, 19.214], [2.259, 4.593, 21.589], [0.5, 6.764, 22.837], [7.498, 3.677, 20.07], [7.514, 5.579, 21.09], [7.523, 7.992, 15.251], [7.595, 10.545, 16.122], [0.265, 8.886, 14.988], [5.748, 9.688, 21.559], [5.748, 8.666, 15.828], [0.587, 3.777, 19.756], [0.407, 0.39, 18.414], [9.143, 8.017, 19.1], [5.766, 2.687, 20.51], [2.245, 8.018, 22.699], [2.114, 2.317, 14.243], [3.771, 8.973, 19.305], [0.438, 8.994, 19.465], [9.252, 7.112, 20.893], [9.243, 9.682, 21.573], [2.063, 7.867, 18.918], [1.674, 10.259, 15.626], [5.527, 9.861, 17.666], [10.374, 4.742, 13.061], [3.587, 4.762, 15.353], [3.684, 6.087, 13.608], [7.519, 2.722, 16.333], [5.78, 5.43, 13.33], [5.077, 2.545, 15.816], [2.346, 10.251, 13.738], [8.135, 8.112, 12.134], [9.621, 3.322, 14.475], [6.417, 1.312, 14.644], [4.33, 7.298, 15.456], [4.3, 9.674, 12.932], [1.032, 3.36, 16.512], [1.354, 8.24, 12.931], [0.103, 0.828, 16.424], [3.448, 7.972, 12.811], [7.776, 5.854, 17.096]]}, "run_times": ["melt and quench of 2 cells with the learned potential PET-MAD, 64 runs (163 atoms): 2,110 to 5,695 s each on 4 vCPUs (AMD EPYC, Intel Xeon).", "r²SCAN relaxation in VASP, 128 runs (163 atoms): 940 to 15,876 s each on 16 vCPUs (AMD EPYC, Intel Xeon).", "HSE06 single point in VASP, 4 runs (163 atoms): 1,570 to 2,206 s each on 16 vCPUs (AMD EPYC)."]}